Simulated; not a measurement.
{"formula": "Ba4RhAuZn2", "space_group": "P-6m2", "property": "electron–phonon coupling and superconductivity", "method": {"name": "Harmonic phonons and their coupling to the electrons by linear response in r²SCAN, without spin–orbit coupling, and then the isotropic Eliashberg equations, with an assumed μ* of 0.13, the conventional value (arXiv:cond-mat/9604124), which we take at the phonons' root mean square energy", "program": "dft", "known_error": "In our tests on 39 superconductors it gave 0.3 to 5.5 times the measured transition temperature, and typically 1.3 times, on 20 its λ was typically 1.5 times the value inferred from experiment, and a few metals that hardly superconduct, or don't, got transitions of up to 12 K."}, "notes": ["The mesh of phonons stands for a supercell 14 Å wide. The electrons' smearing of 0.4 eV, with which the phonons were calculated, can hide a weak charge-density wave. For the sums over the Fermi surface, the phonons and their coupling were interpolated onto a much denser mesh.", "Spin–orbit coupling is left out, which may matter with Au.", "A transition temperature of zero means that none was found down to 0.1 K."], "caution": "Some of these results are doubtful; see the notes after them.", "values": {"electron_phonon_coupling_lambda": 0.27, "lambda_by_the_element_that_moves": {"Ba": 0.15, "Rh": 0.02, "Au": 0.05, "Zn": 0.04}, "three_lowest_branches_share_of_lambda_percent": 31, "most_strongly_coupled_share_of_the_zone_that_gives_half_of_lambda_percent": 33, "superconducting_temperature_K": 0.0, "superconducting_temperature_at_other_mu_star_K": {"0.10": 0, "0.16": 0}, "superconducting_temperature_anisotropic_K": 0.0, "sommerfeld_coefficient_with_phonon_enhancement_mJ_per_K2_per_mol_of_formula_units": 11, "states_of_both_spins_at_fermi_level_per_eV_per_atom": 0.48, "plasma_energy_eV": 2.1, "root_mean_square_fermi_speed_1e6_m_per_s": 0.37, "coupling_weighted_logarithmic_mean_phonon_energy_meV": 5.9, "coupling_weighted_root_mean_square_phonon_energy_meV": 8.8, "lambda_times_mean_square_phonon_energy_meV2": 21, "phonon_energy_below_which_half_of_lambda_lies_meV": 7.0, "highest_phonon_energy_meV": 21}, "structure": {"cell": {"a": 4.529, "c": 16.898}, "sites": [["Ba", "2g", 0, 0, 0.3726], ["Ba", "2h", "1/3", "2/3", 0.1212], ["Rh", "1e", "2/3", "1/3", 0], ["Au", "1f", "2/3", "1/3", 0.5], ["Zn", "1a", 0, 0, 0], ["Zn", "1d", "1/3", "2/3", 0.5]], "relaxed_in": "r²SCAN+rVV10", "starting_structure": "a calculated one from the Open Quantum Materials Database"}, "ground_state": {"method": "r²SCAN+rVV10", "program": "dft", "energy_above_hull_meV_per_atom": 18, "magnetic_order": "none"}, "notes_on_the_results": {"notes": ["The values aren't for the structure given, but for the one to which it relaxes again in r²SCAN without dispersion forces, where its volume is 3.1% larger.", "The density of states is averaged over much less than 0.1 eV, and a mean over that range differs from it.", "With an eighth of the points on the mesh for the Fermi surface, λ comes out 9% lower. That is usually mostly the coarser mesh's own error, and no error bar. The full mesh's density of states is within 3% of the converged one. The phonons' own mesh wasn't refined. The phonons were calculated directly at none of the wavevectors that would double the primitive cell, so an instability there could be missed."]}, "run_times": {"this_property": ["r²SCAN single point (8 atoms, 50 k-points): 11 s on 4 vCPUs (Intel Xeon).", "r²SCAN relaxation (8 atoms, 192 k-points, 4 steps): 28 s on 4 vCPUs (Intel Xeon).", "r²SCAN relaxation (8 atoms, 363 k-points, 4 steps): 18 s on 16 vCPUs (Intel Xeon).", "r²SCAN DFPT electron–phonon coupling with its ground state, Boltzmann resistivity and Eliashberg equations (8 atoms, 72 k-points, 9-point q-mesh, 1,944-point fine k- and q-mesh): 48 min on 16 vCPUs (Intel Xeon).", "Together these used 13 vCPU-hours."]}}